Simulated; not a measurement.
{"formula": "C30H26CuN4O4", "space_group": "P-1", "property": "orbital make-up of the electronic states", "method": {"name": "r²SCAN+rVV10, with Löwdin's projections of the states", "program": "our DFT code", "known_error": "In our tests on 61 crystals, our DFT code and VASP agreed within 0.05 eV on a centre and 1 point on a share nine times in ten, but another choice of orbitals often changes a share by 10 to 60% of itself, and typically moves a centre by 0.1 eV, or by 0.3 for an early metal's d and 0.7 for a metal's p."}, "notes": ["Our DFT code projects the states on free atoms' orbitals, made orthogonal by Löwdin's method, and our own script averages over energy, so counts and shares are approximate.", "A shell's centre is the mean energy of the middle 80% of its filled states, over all its element's atoms, and its marks are the means around their 10% and 90% points. Its count includes its share of the bonds, so a formally empty shell has one too.", "Energies are from the valence-band top, and states are counted down to −12 eV. A shell may have gaps between its marks, so its centre is a mean and needn't be a level. Weight in a distant band can pull a mark far out, and the centre too.", "The shares of the highest filled and the lowest empty state are means over any states that are degenerate with them. Those within 0.3 eV can differ, since a flatter band nearby can outweigh that state.", "The rest of the states lies in shells that aren't named, such as most elements' outer s, or in no orbital, as between the atoms. Most metals' empty p shells aren't projected on, so their neighbours' counts and shares take in part of that weight.", "The remaining notes are on the crystal's structure and ground state.", "r²SCAN binds monovalent Cu in oxides too weakly against divalent Cu and the metal, by about 0.1 eV for each Cu atom in our test against measurement. So it makes Cu₂O unstable against CuO and Cu, though the real one is stable.", "Without a U, the gap in r²SCAN+rVV10 of a compound with moments on an open d shell can be several times too narrow.", "r²SCAN+rVV10 can choose the wrong magnetic order, or give one to a crystal that really has none."], "caution": "Some of these results are doubtful; see the notes after them.", "structure": {"cell": {"a": 7.011, "b": 7.314, "c": 12.716, "alpha": 101.04, "beta": 93.97, "gamma": 102.96}, "sites": [["N", "2i", 0.1605, 0.264, 0.0103], ["N", "2i", 0.2296, 0.5479, 0.9646], ["H", "2i", 0.0428, 0.3004, 0.8596], ["H", "2i", 0.1076, 0.3992, 0.7003], ["H", "2i", 0.0908, 0.7997, 0.3025], ["H", "2i", 0.1381, 0.5753, 0.3096], ["H", "2i", 0.2124, 0.1297, 0.3458], ["H", "2i", 0.233, 0.2222, 0.5438], ["H", "2i", 0.2276, 0.6511, 0.9196], ["H", "2i", 0.3497, 0.6891, 0.4832], ["H", "2i", 0.3481, 0.2324, 0.2108], ["H", "2i", 0.3685, 0.7813, 0.6834], ["H", "2i", 0.3776, 0.1613, 0.7124], ["H", "2i", 0.4382, 0.4788, 0.6647], ["H", "2i", 0.4805, 0.878, 0.1114], ["Cu", "1a", 0, 0, 0], ["C", "2i", 0.0435, 0.671, 0.3353], ["C", "2i", 0.0897, 0.1707, 0.3832], ["C", "2i", 0.056, 0.7247, 0.4556], ["C", "2i", 0.101, 0.2236, 0.4944], ["C", "2i", 0.0796, 0.8304, 0.6817], ["C", "2i", 0.094, 0.8806, 0.8018], ["C", "2i", 0.1337, 0.3622, 0.9354], ["C", "2i", 0.2262, 0.7288, 0.5209], ["C", "2i", 0.2376, 0.7798, 0.6323], ["C", "2i", 0.2851, 0.3953, 0.0945], ["C", "2i", 0.3271, 0.5765, 0.0664], ["C", "2i", 0.3732, 0.3724, 0.1911], ["C", "2i", 0.4472, 0.7399, 0.1343], ["C", "2i", 0.4723, 0.2844, 0.7681], ["C", "2i", 0.4928, 0.5347, 0.2591], ["O", "2i", 0.0327, 0.0332, 0.1576], ["O", "2i", 0.2253, 0.8388, 0.8576]], "relaxed_in": "r²SCAN+rVV10", "starting_structure": "a measured one from the Crystallography Open Database"}, "values": {"filled_shells": {"N 2p": {"electrons_per_atom": 3.7, "centre_eV": -5.83, "lower_mark_eV": -10.8, "upper_mark_eV": -1.8}, "H 1s": {"electrons_per_atom": 0.7, "centre_eV": -6.0, "lower_mark_eV": -10.3, "upper_mark_eV": -3.3}, "Cu 3d": {"electrons_per_atom": 9.3, "centre_eV": -2.14, "lower_mark_eV": -4.4, "upper_mark_eV": -0.9}, "C 2p": {"electrons_per_atom": 2.8, "centre_eV": -4.94, "lower_mark_eV": -9.5, "upper_mark_eV": -1.1}, "O 2p": {"electrons_per_atom": 4.7, "centre_eV": -3.57, "lower_mark_eV": -7.4, "upper_mark_eV": -0.9}}, "shares_within_0.3_eV_of_the_valence_band_top_percent": {"O 2p": 32, "Cu 3d": 32, "N 2p": 17, "C 2p": 10, "H 1s": 1, "the rest": 9}, "shares_within_0.3_eV_of_the_conduction_band_bottom_percent": {"Cu 3d": 59, "O 2p": 19, "N 2p": 10, "C 2p": 3, "H 1s": 1, "the rest": 9}, "shares_of_the_highest_filled_state_percent": {"O 2p": 33, "Cu 3d": 32, "N 2p": 17, "C 2p": 9, "H 1s": 1, "the rest": 9}, "shares_of_the_lowest_empty_state_percent": {"Cu 3d": 59, "O 2p": 18, "N 2p": 10, "C 2p": 3, "the rest": 9}, "other_spins_edge_below_the_valence_band_top_eV": 0.28, "other_spins_edge_above_the_conduction_band_bottom_eV": 1.45, "top_and_bottom_have_opposite_spins": true}, "ground_state": {"method": "r²SCAN+rVV10", "program": "our DFT code", "energy_above_hull_meV_per_atom": 166, "magnetic_order": "ferromagnetic", "kind_of_order_is_decided_in_this_method": false}, "notes_on_the_results": {"notes": ["What a shell has below the lowest energy that is counted, as in the 2s bands of N, O and F, is left out, so its count can be short. That limit may run through a band here, so the marks and centres of N 2p and H 1s may depend on it.", "The remaining notes are on the crystal's structure and ground state.", "Its volume ends 8% smaller than in the measured structure from which it began. The calculation leaves out thermal and zero-point expansion.", "The magnetic order is undecided, since the lowest states are too close to rank with confidence. The spins lie 7.0 Å or more apart and hardly couple, so they would be paramagnetic at all but the lowest temperatures."]}, "run_times": {"this_property": ["Our DFT code, r²SCAN+rVV10 single point with density of states (65 atoms, 48 k-points, 320-point k-mesh for the density of states, spin-polarised): 16 min on 16 vCPUs (AMD EPYC)."]}}